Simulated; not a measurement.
{"pair": "N–I", "atomic_numbers": [7, 53], "series": ["Short-range repulsion between N and another atom", "Short-range repulsion between I and another atom"], "about": "The energy of two neutral atoms as they're pushed together, over that of the separate atoms in the same method. It sets how an ion scatters and slows in plasma etching, sputtering and implantation. Each value is that of the lowest electronic state found with the nuclei at rest. A real collision can be too fast to stay in that state, and can eject electrons, and in a solid the neighbours change the last few eV.", "method": "All-electron calculations in PySCF, spin-unrestricted, with scalar relativity (spin-free X2C), Gaussian nuclei, density fitting and no spin–orbit coupling. The basis is Dyall's uncontracted all-electron triple-zeta one, to which we added even-tempered diffuse functions, and d and f functions in its gaps. It has no counterpoise correction. Of the functionals, r²SCAN is the main one, and only ωB97M-V has a term for dispersion.", "search": "At each distance r²SCAN searched the spins and the numbers of filled σ, π, δ and φ orbitals, in the like double-zeta basis, with real orbitals and the symmetry C2v. It moved one electron at a time, tried the neighbouring distances' configurations and orbitals, and tried opposite spins on the two atoms. The other methods ranked up to twelve of its configurations within 2 eV of its lowest, in that basis. Its own lowest few and each of theirs were then run in the triple-zeta basis, where each method gives its lowest. They all start from r²SCAN's orbitals, so they can miss a state that it puts higher or lacks, as where Hartree–Fock would part the two spins further, or slide into another of the same symmetry. No solution's stability was tested, so one may be a saddle point, and too high. For each free atom, up to eight within 2 eV were run in every method. A d-block atom was also run from every high-spin filling of its s and d orbitals, and of their hybrids. Under about 100 eV, Hartree–Fock then made a like search of its own for the pair, and gives the lower of its two results. MP2 and CCSD(T) weren't run on that search's states.", "correlated_methods": "CCSD(T) is unrestricted MP2 in the triple-zeta basis, plus the difference between CCSD(T) and MP2 in the double-zeta one, without its highest empty orbitals. For the pair it's the lowest over the configurations that are lowest in r²SCAN, ωB97M-V or MP2. A run with an amplitude over 0.6 has broken down, and isn't counted, for the pair or for an atom. CCSD(T) also needs the same Hartree–Fock determinant in both bases. So under 100 eV it isn't given where a jump in the difference between their MP2 correlation energies suggests otherwise, as at about 0.2% of points. MP2 and CCSD(T) correlate the outer 32 of the 60 electrons, and are given only at distances where a gap still lies between those and the rest. In MP2 tests of four heavy pairs that freeze shallow shells, that raised the repulsion by up to 4% at 20 to 110 eV, and by up to 16% at a few eV.", "formulas": "ZBL, Kr–C and Molière aren't calculations of this pair. They're the general screened Coulomb formulas that simulators of sputtering and implantation use, with the last two on Firsov's screening length, as in SDTrimSP's manual (Mutzke et al., report IPP 2019-02).", "numerical_checks": "A sample of 89 pairs was searched again, about twice as widely. Atoms with open d shells are the hardest to search, and there is one such atom in 39 of those pairs, and two in 14. Of the sample's 1845 distances, the second search was over 0.05 eV lower at 5 (at worst by 0.08 eV, for Mg–La at 2.2 Å, or 4% of its energy of 2.11 eV), and the first at 4 (at worst by 0.12 eV, for Br–Zr at 2 Å, or 7.1% of its energy of -1.67 eV). At 24 test geometries of 12 pairs, a much finer grid, exact integrals on the same density, and dropping fewer nearly dependent functions each moved r²SCAN's repulsion by at most 0.004 eV, and at most 0.7%.", "lab_check": "This sort of pair hasn't been checked against measurements, which we have only for pairs of noble gases. Pairs of noble gases missed our check against 26 curves of 14 pairs, which were fitted to the scattering of fast beams between 1954 and 1974, and mostly come from one review (Leonas, Sov. Phys. Usp. 15, 266 (1973)). At the middles of those curves, from 0.4 to 78 eV, r²SCAN's closest approach is off by a mean 5.4% (the mark was 5%, the signed mean is +3.7% and the worst 13%), CCSD(T)'s by 5.4% and the ZBL formula's by 9.7%. In its changes between pairs, of a mean 0.61 Å, r²SCAN is off by 21% (the mark was a third), with the right sign in 219 of the 222 over 0.1 Å.", "free_atoms_in_r²SCAN": {"N": {"spin": 3, "highest_filled_level_eV": -8.89}, "I": {"spin": 1, "highest_filled_level_eV": -7.0}}, "energies_eV": [{"distance_Å": 0.2, "r²SCAN": 6935.2, "LDA": 6922.2, "PBE0": 6933.5, "ωB97M-V": 6936.2, "Hartree–Fock": 6948.5, "MP2": 6939.5, "CCSD(T)": 6940.8, "ZBL": 6938.6, "Kr–C": 6758.5, "Molière": 6553.5}, {"distance_Å": 0.25, "r²SCAN": 4286.9, "LDA": 4276.0, "PBE0": 4285.6, "ωB97M-V": 4287.6, "Hartree–Fock": 4297.8, "MP2": 4289.3, "CCSD(T)": 4290.5, "ZBL": 4313.2, "Kr–C": 4227.8, "Molière": 4181.2}, {"distance_Å": 0.3, "r²SCAN": 2822.4, "LDA": 2812.5, "PBE0": 2821.6, "ωB97M-V": 2823.3, "Hartree–Fock": 2833.1, "MP2": 2824.2, "CCSD(T)": 2825.6, "ZBL": 2835.3, "Kr–C": 2798.2, "Molière": 2848.2}, {"distance_Å": 0.35, "r²SCAN": 1967.2, "LDA": 1957.6, "PBE0": 1966.5, "ωB97M-V": 1968.3, "Hartree–Fock": 1978.3, "ZBL": 1942.6, "Kr–C": 1927.3, "Molière": 2031.1}, {"distance_Å": 0.4, "r²SCAN": 1425.7, "LDA": 1417.1, "PBE0": 1425.1, "ωB97M-V": 1427.0, "Hartree–Fock": 1435.2, "ZBL": 1374.7, "Kr–C": 1368.2, "Molière": 1496.8}, {"distance_Å": 0.45, "r²SCAN": 1049.8, "LDA": 1042.2, "PBE0": 1049.3, "ωB97M-V": 1051.1, "Hartree–Fock": 1058.9, "MP2": 1052.0, "CCSD(T)": 1052.8, "ZBL": 998.6, "Kr–C": 994.9, "Molière": 1129.8}, {"distance_Å": 0.5, "r²SCAN": 779.5, "LDA": 772.7, "PBE0": 779.0, "ωB97M-V": 780.6, "Hartree–Fock": 788.0, "MP2": 781.4, "CCSD(T)": 782.2, "ZBL": 741.1, "Kr–C": 737.9, "Molière": 868.2}, {"distance_Å": 0.6, "r²SCAN": 443.9, "LDA": 438.1, "PBE0": 443.5, "ωB97M-V": 444.7, "Hartree–Fock": 451.8, "MP2": 445.2, "CCSD(T)": 446.1, "ZBL": 429.6, "Kr–C": 426.0, "Molière": 532.5}, {"distance_Å": 0.7, "r²SCAN": 266.7, "LDA": 262.1, "PBE0": 266.3, "ωB97M-V": 267.2, "Hartree–Fock": 272.9, "MP2": 267.5, "CCSD(T)": 268.1, "ZBL": 262.2, "Kr–C": 258.6, "Molière": 338.0}, {"distance_Å": 0.8, "r²SCAN": 169.0, "LDA": 165.2, "PBE0": 168.6, "ωB97M-V": 169.3, "Hartree–Fock": 174.1, "MP2": 169.5, "CCSD(T)": 170.0, "ZBL": 166.4, "Kr–C": 163.2, "Molière": 219.7}, {"distance_Å": 0.9, "r²SCAN": 110.0, "LDA": 106.9, "PBE0": 109.7, "ωB97M-V": 110.5, "Hartree–Fock": 114.7, "MP2": 110.2, "CCSD(T)": 110.9, "ZBL": 108.7, "Kr–C": 106.1, "Molière": 145.1}, {"distance_Å": 1.0, "r²SCAN": 69.43, "LDA": 66.62, "PBE0": 69.13, "ωB97M-V": 69.74, "Hartree–Fock": 73.78, "MP2": 69.27, "CCSD(T)": 70.02, "ZBL": 72.76, "Kr–C": 70.59, "Molière": 97.16}, {"distance_Å": 1.1, "r²SCAN": 42.28, "LDA": 39.9, "PBE0": 42.03, "ωB97M-V": 42.51, "Hartree–Fock": 46.1, "MP2": 42.09, "CCSD(T)": 42.72, "ZBL": 49.69, "Kr–C": 47.81, "Molière": 65.7}, {"distance_Å": 1.2, "r²SCAN": 24.68, "LDA": 22.66, "PBE0": 24.5, "ωB97M-V": 24.88, "Hartree–Fock": 28.14, "MP2": 24.53, "CCSD(T)": 25.06, "ZBL": 34.53, "Kr–C": 32.84, "Molière": 44.81}, {"distance_Å": 1.3, "r²SCAN": 13.58, "LDA": 11.82, "PBE0": 13.45, "ωB97M-V": 13.77, "Hartree–Fock": 16.82, "MP2": 13.5, "CCSD(T)": 13.94, "ZBL": 24.37, "Kr–C": 22.81, "Molière": 30.77}, {"distance_Å": 1.4, "r²SCAN": 6.724, "LDA": 5.149, "PBE0": 6.641, "ωB97M-V": 6.927, "Hartree–Fock": 9.804, "MP2": 6.756, "CCSD(T)": 7.09, "ZBL": 17.44, "Kr–C": 15.99, "Molière": 21.26}, {"distance_Å": 1.5, "r²SCAN": 2.581, "LDA": 1.146, "PBE0": 2.538, "ωB97M-V": 2.804, "Hartree–Fock": 5.529, "MP2": 2.747, "CCSD(T)": 2.965, "ZBL": 12.65, "Kr–C": 11.29, "Molière": 14.76}, {"distance_Å": 1.6, "r²SCAN": 0.15, "LDA": -1.177, "PBE0": 0.139, "ωB97M-V": 0.398, "Hartree–Fock": 2.966, "MP2": 0.451, "CCSD(T)": 0.558, "ZBL": 9.285, "Kr–C": 8.017, "Molière": 10.29}, {"distance_Å": 1.8, "r²SCAN": -1.904, "LDA": -3.067, "PBE0": -1.865, "ωB97M-V": -1.608, "Hartree–Fock": 0.655, "MP2": -1.414, "CCSD(T)": -1.466, "ZBL": 5.169, "Kr–C": 4.101, "Molière": 5.065}, {"distance_Å": 2.0, "r²SCAN": -2.214, "LDA": -3.247, "PBE0": -2.136, "ωB97M-V": -1.878, "Hartree–Fock": 0.129, "MP2": -1.611, "CCSD(T)": -1.781, "ZBL": 2.99, "Kr–C": 2.129, "Molière": 2.523}], "closest_approach": {"about": "The turning point of a head-on collision with that energy in the centre-of-mass frame, by interpolating each method's energies.", "values": [{"energy_eV": 1, "distance_Å": {"r²SCAN": 1.557, "LDA": 1.505, "PBE0": 1.556, "ωB97M-V": 1.568, "Hartree–Fock": 1.745, "MP2": 1.569, "CCSD(T)": 1.576, "ZBL": 2.438, "Kr–C": 2.235, "Molière": 2.27}, "formulas'_errors_in_%_of_r²SCAN's_distance": {"ZBL": 56.5, "Kr–C": 43.5, "Molière": 45.8}, "of_the_methods_but_Hartree–Fock": {"spread_in_%_of_r²SCAN's_distance": 4.6, "against_ZBL": "all stop the atoms closer together"}}, {"energy_eV": 3, "distance_Å": {"r²SCAN": 1.487, "LDA": 1.447, "PBE0": 1.486, "ωB97M-V": 1.494, "Hartree–Fock": 1.598, "MP2": 1.492, "CCSD(T)": 1.499, "ZBL": 1.999, "Kr–C": 1.895, "Molière": 1.95}, "formulas'_errors_in_%_of_r²SCAN's_distance": {"ZBL": 34.4, "Kr–C": 27.4, "Molière": 31.1}, "of_the_methods_but_Hartree–Fock": {"spread_in_%_of_r²SCAN's_distance": 3.5, "against_ZBL": "all stop the atoms closer together"}}, {"energy_eV": 10, "distance_Å": {"r²SCAN": 1.346, "LDA": 1.323, "PBE0": 1.345, "ωB97M-V": 1.349, "Hartree–Fock": 1.396, "MP2": 1.346, "CCSD(T)": 1.351, "ZBL": 1.576, "Kr–C": 1.535, "Molière": 1.608}, "formulas'_errors_in_%_of_r²SCAN's_distance": {"ZBL": 17.1, "Kr–C": 14.1, "Molière": 19.5}, "of_the_methods_but_Hartree–Fock": {"spread_in_%_of_r²SCAN's_distance": 2.1, "against_ZBL": "all stop the atoms closer together"}}, {"energy_eV": 30, "distance_Å": {"r²SCAN": 1.165, "LDA": 1.152, "PBE0": 1.163, "ωB97M-V": 1.166, "Hartree–Fock": 1.187, "MP2": 1.164, "CCSD(T)": 1.167, "ZBL": 1.24, "Kr–C": 1.225, "Molière": 1.307}, "formulas'_errors_in_%_of_r²SCAN's_distance": {"ZBL": 6.4, "Kr–C": 5.1, "Molière": 12.2}, "of_the_methods_but_Hartree–Fock": {"spread_in_%_of_r²SCAN's_distance": 1.3, "against_ZBL": "all stop the atoms closer together"}}, {"energy_eV": 100, "distance_Å": {"r²SCAN": 0.921, "LDA": 0.915, "PBE0": 0.921, "ωB97M-V": 0.922, "Hartree–Fock": 0.932, "MP2": 0.922, "CCSD(T)": 0.923, "ZBL": 0.92, "Kr–C": 0.914, "Molière": 0.993}, "formulas'_errors_in_%_of_r²SCAN's_distance": {"ZBL": -0.1, "Kr–C": -0.8, "Molière": 7.8}, "of_the_methods_but_Hartree–Fock": {"spread_in_%_of_r²SCAN's_distance": 0.9, "against_ZBL": "they disagree on the sign"}}, {"energy_eV": 300, "distance_Å": {"r²SCAN": 0.676, "LDA": 0.673, "PBE0": 0.676, "ωB97M-V": 0.676, "Hartree–Fock": 0.68, "MP2": 0.677, "CCSD(T)": 0.677, "ZBL": 0.672, "Kr–C": 0.669, "Molière": 0.727}, "formulas'_errors_in_%_of_r²SCAN's_distance": {"ZBL": -0.6, "Kr–C": -1.0, "Molière": 7.6}, "of_the_methods_but_Hartree–Fock": {"spread_in_%_of_r²SCAN's_distance": 0.6, "against_ZBL": "all stop the atoms farther apart"}}, {"energy_eV": 1000, "distance_Å": {"r²SCAN": 0.4581, "LDA": 0.4568, "PBE0": 0.458, "ωB97M-V": 0.4583, "Hartree–Fock": 0.4596, "MP2": 0.4586, "CCSD(T)": 0.4587, "ZBL": 0.4498, "Kr–C": 0.4492, "Molière": 0.4728}, "formulas'_errors_in_%_of_r²SCAN's_distance": {"ZBL": -1.8, "Kr–C": -1.9, "Molière": 3.2}, "of_the_methods_but_Hartree–Fock": {"spread_in_%_of_r²SCAN's_distance": 0.4, "against_ZBL": "all stop the atoms farther apart"}}, {"energy_eV": 3000, "distance_Å": {"r²SCAN": 0.2922, "LDA": 0.2918, "PBE0": 0.2922, "ωB97M-V": 0.2922, "Hartree–Fock": 0.2927, "MP2": 0.2924, "CCSD(T)": 0.2924, "ZBL": 0.2929, "Kr–C": 0.2912, "Molière": 0.2928}, "formulas'_errors_in_%_of_r²SCAN's_distance": {"ZBL": 0.3, "Kr–C": -0.4, "Molière": 0.2}, "of_the_methods_but_Hartree–Fock": {"spread_in_%_of_r²SCAN's_distance": 0.2, "against_ZBL": "all stop the atoms closer together"}}]}, "momentum_transfer_cross_section": {"about": "The classical scattering integral of 1 − cos θ over the impact area, at that energy in the centre-of-mass frame, by our own quadrature. A calculated curve counts only where it's positive, so the pair's attraction is left out. The nuclear stopping is the energy that the moving atom loses to one at rest, integrated over the impact area, and so is that area times half its loss in a head-on collision. It's for the elements' mean masses, and leaves out electronic stopping.", "values": [{"energy_eV": 100, "area_Å²": {"r²SCAN": 3.16, "LDA": 3.11, "PBE0": 3.15, "ωB97M-V": 3.16, "Hartree–Fock": 3.22, "MP2": 3.15, "CCSD(T)": 3.17, "ZBL": 3.21, "Kr–C": 3.17, "Molière": 3.7}, "formulas'_errors_in_%_of_r²SCAN's_area": {"ZBL": 1.7, "Kr–C": 0.3, "Molière": 17.1}, "nuclear_stopping": {"N on I": {"energy_in_the_laboratory_eV": 111, "eV_Å²": {"r²SCAN": 62.8, "ZBL": 63.9}}, "I on N": {"energy_in_the_laboratory_eV": 1006, "eV_Å²": {"r²SCAN": 569.0, "ZBL": 579.0}}}}, {"energy_eV": 300, "area_Å²": {"r²SCAN": 1.82, "LDA": 1.8, "PBE0": 1.82, "ωB97M-V": 1.82, "Hartree–Fock": 1.84, "MP2": 1.82, "CCSD(T)": 1.83, "ZBL": 1.78, "Kr–C": 1.76, "Molière": 2.09}, "formulas'_errors_in_%_of_r²SCAN's_area": {"ZBL": -2.4, "Kr–C": -3.2, "Molière": 14.9}, "nuclear_stopping": {"N on I": {"energy_in_the_laboratory_eV": 333, "eV_Å²": {"r²SCAN": 109.0, "ZBL": 106.0}}, "I on N": {"energy_in_the_laboratory_eV": 3018, "eV_Å²": {"r²SCAN": 983.0, "ZBL": 960.0}}}}, {"energy_eV": 1000, "area_Å²": {"r²SCAN": 0.867, "LDA": 0.861, "PBE0": 0.866, "ωB97M-V": 0.868, "Hartree–Fock": 0.874, "MP2": 0.868, "CCSD(T)": 0.869, "ZBL": 0.837, "Kr–C": 0.834, "Molière": 0.958}, "formulas'_errors_in_%_of_r²SCAN's_area": {"ZBL": -3.4, "Kr–C": -3.8, "Molière": 10.5}, "nuclear_stopping": {"N on I": {"energy_in_the_laboratory_eV": 1110, "eV_Å²": {"r²SCAN": 172.0, "ZBL": 166.0}}, "I on N": {"energy_in_the_laboratory_eV": 10060, "eV_Å²": {"r²SCAN": 1560.0, "ZBL": 1510.0}}}}, {"energy_eV": 3000, "area_Å²": {"r²SCAN": 0.384, "LDA": 0.383, "PBE0": 0.384, "ωB97M-V": 0.384, "Hartree–Fock": 0.386, "ZBL": 0.377, "Kr–C": 0.375, "Molière": 0.398}, "formulas'_errors_in_%_of_r²SCAN's_area": {"ZBL": -1.8, "Kr–C": -2.4, "Molière": 3.6}, "nuclear_stopping": {"N on I": {"energy_in_the_laboratory_eV": 3331, "eV_Å²": {"r²SCAN": 229.0, "ZBL": 225.0}}, "I on N": {"energy_in_the_laboratory_eV": 30180, "eV_Å²": {"r²SCAN": 2080.0, "ZBL": 2040.0}}}}]}, "electronic_states": {"about": "In r²SCAN. The screening is the energy as a share of the bare nuclei's repulsion. The spin is the excess of electrons with one spin over those with the other, or 2S. Where S² is well over S(S + 1), the determinant mixes several spin states, and its spin needn't be the true ground state's. Other methods' spins are given where their lowest configuration's differs. A dipole is positive if the second atom's end is. The next configuration's energy is over the lowest's, and is given only where one that was run lies within 1 eV. It has to differ in its numbers of σ, π, δ or φ electrons, or of doubly filled orbitals.", "values": [{"distance_Å": 0.2, "screening": 0.26, "electrons": "24 σ, 28 π, 8 δ", "spin": 0, "S²": 0.0, "highest_filled_level_eV": -6.77, "dipole_D": -2.09, "starts_tried": 4}, {"distance_Å": 0.25, "screening": 0.201, "electrons": "24 σ, 28 π, 8 δ", "spin": 0, "S²": 0.0, "highest_filled_level_eV": -6.76, "dipole_D": -2.47, "starts_tried": 5}, {"distance_Å": 0.3, "screening": 0.158, "electrons": "24 σ, 28 π, 8 δ", "spin": 0, "S²": 0.0, "highest_filled_level_eV": -5.95, "dipole_D": -3.0, "starts_tried": 5}, {"distance_Å": 0.35, "screening": 0.129, "electrons": "24 σ, 28 π, 8 δ", "spin": 0, "S²": 0.0, "highest_filled_level_eV": -4.09, "dipole_D": -3.99, "starts_tried": 7}, {"distance_Å": 0.4, "screening": 0.107, "electrons": "25 σ, 27 π, 8 δ", "spin": 2, "S²": 2.01, "highest_filled_level_eV": -3.67, "dipole_D": 1.81, "spin_in_other_methods": {"LDA": 0}, "next_configuration_eV": 0.34, "starts_tried": 10}, {"distance_Å": 0.45, "screening": 0.0884, "electrons": "25 σ, 27 π, 8 δ", "spin": 2, "S²": 2.01, "highest_filled_level_eV": -3.52, "dipole_D": 2.13, "starts_tried": 14}, {"distance_Å": 0.5, "screening": 0.073, "electrons": "25 σ, 27 π, 8 δ", "spin": 2, "S²": 2.0, "highest_filled_level_eV": -3.19, "dipole_D": 2.6, "starts_tried": 16}, {"distance_Å": 0.6, "screening": 0.0499, "electrons": "24 σ, 28 π, 8 δ", "spin": 0, "S²": 0.0, "highest_filled_level_eV": -2.5, "dipole_D": -1.19, "spin_in_other_methods": {"Hartree–Fock": 2}, "next_configuration_eV": 0.76, "starts_tried": 10}, {"distance_Å": 0.7, "screening": 0.0349, "electrons": "24 σ, 28 π, 8 δ", "spin": 0, "S²": 0.0, "highest_filled_level_eV": -3.54, "dipole_D": -1.95, "starts_tried": 8}, {"distance_Å": 0.8, "screening": 0.0253, "electrons": "24 σ, 28 π, 8 δ", "spin": 0, "S²": 0.0, "highest_filled_level_eV": -3.97, "dipole_D": -2.28, "next_configuration_eV": 0.73, "starts_tried": 8}, {"distance_Å": 0.9, "screening": 0.0185, "electrons": "25 σ, 27 π, 8 δ", "spin": 2, "S²": 2.01, "highest_filled_level_eV": -3.74, "dipole_D": -1.84, "next_configuration_eV": 0.2, "starts_tried": 13}, {"distance_Å": 1.0, "screening": 0.013, "electrons": "26 σ, 26 π, 8 δ", "spin": 2, "S²": 2.01, "highest_filled_level_eV": -5.01, "dipole_D": 0.27, "starts_tried": 11}, {"distance_Å": 1.1, "screening": 0.00871, "electrons": "26 σ, 26 π, 8 δ", "spin": 2, "S²": 2.01, "highest_filled_level_eV": -4.9, "dipole_D": 1.17, "starts_tried": 10}, {"distance_Å": 1.2, "screening": 0.00554, "electrons": "26 σ, 26 π, 8 δ", "spin": 2, "S²": 2.01, "highest_filled_level_eV": -4.95, "dipole_D": 1.76, "starts_tried": 10}, {"distance_Å": 1.3, "screening": 0.0033, "electrons": "26 σ, 26 π, 8 δ", "spin": 2, "S²": 2.01, "highest_filled_level_eV": -5.09, "dipole_D": 2.16, "starts_tried": 8}, {"distance_Å": 1.4, "screening": 0.00176, "electrons": "26 σ, 26 π, 8 δ", "spin": 2, "S²": 2.01, "highest_filled_level_eV": -5.28, "dipole_D": 2.38, "starts_tried": 8}, {"distance_Å": 1.5, "screening": 0.000725, "electrons": "26 σ, 26 π, 8 δ", "spin": 2, "S²": 2.01, "highest_filled_level_eV": -5.51, "dipole_D": 2.47, "starts_tried": 8}, {"distance_Å": 1.6, "screening": 4.48e-05, "electrons": "26 σ, 26 π, 8 δ", "spin": 2, "S²": 2.02, "highest_filled_level_eV": -5.77, "dipole_D": 2.44, "starts_tried": 8}, {"distance_Å": 1.8, "screening": -0.000642, "electrons": "26 σ, 26 π, 8 δ", "spin": 2, "S²": 2.02, "highest_filled_level_eV": -6.31, "dipole_D": 2.11, "starts_tried": 8}, {"distance_Å": 2.0, "screening": -0.000829, "electrons": "26 σ, 26 π, 8 δ", "spin": 2, "S²": 2.02, "highest_filled_level_eV": -6.78, "dipole_D": 1.6, "starts_tried": 9}]}, "convergence_with_the_basis": [{"distance_Å": 0.3, "r²SCAN_eV": {"double_zeta": 2839.4, "triple_zeta": 2822.4, "quadruple_zeta": 2820.7}, "triple_over_quadruple_in_%": 0.1}, {"distance_Å": 0.7, "r²SCAN_eV": {"double_zeta": 271.3, "triple_zeta": 266.7, "quadruple_zeta": 266.1}, "triple_over_quadruple_in_%": 0.2}, {"distance_Å": 1.2, "r²SCAN_eV": {"double_zeta": 25.16, "triple_zeta": 24.68, "quadruple_zeta": 24.62}, "triple_over_quadruple_in_%": 0.3}, {"distance_Å": 1.5, "r²SCAN_eV": {"double_zeta": 2.771, "triple_zeta": 2.581, "quadruple_zeta": 2.554}, "triple_over_quadruple_in_%": 1.1}], "against_VASP": {"about": "How close VASP's PAW files can come. These are other runs than those above: r²SCAN without spin and with Fermi smearing of 0.3 eV, for the pair and its atoms, so that both codes treat spin and occupations alike. The values are free energies. VASP had its PBE-made files, a cubic box of 11 Å and the stated cutoff. Its error is against PySCF with all electrons, and includes those of its frozen cores, its overlapping spheres, its cutoff and its box, and that of PySCF's basis. The box's reached 3.5% in tests with Cs, at 3 eV. VASP's error is given as a percentage only where the all-electron repulsion is over 3 eV. A null is a run that didn't converge or finish, as VASP's may not where its spheres overlap far.", "values": [{"distance_Å": 0.8, "all_electrons_eV": 166.2, "VASP_eV": {"N and I at 400 eV": 129.9, "N_h_GW and I_sv_GW at 900 eV": 174.7}, "error_in_%": {"N and I at 400 eV": -21.8, "N_h_GW and I_sv_GW at 900 eV": 5.2}}, {"distance_Å": 0.9, "all_electrons_eV": 107.2, "VASP_eV": {"N and I at 400 eV": 87.3, "N_h_GW and I_sv_GW at 900 eV": 110.7}, "error_in_%": {"N and I at 400 eV": -18.6, "N_h_GW and I_sv_GW at 900 eV": 3.2}}, {"distance_Å": 1.0, "all_electrons_eV": 67.02, "VASP_eV": {"N and I at 400 eV": 56.7, "N_h_GW and I_sv_GW at 900 eV": 68.41}, "error_in_%": {"N and I at 400 eV": -15.4, "N_h_GW and I_sv_GW at 900 eV": 2.1}}, {"distance_Å": 1.1, "all_electrons_eV": 39.84, "VASP_eV": {"N and I at 400 eV": 35.08, "N_h_GW and I_sv_GW at 900 eV": 40.35}, "error_in_%": {"N and I at 400 eV": -12.0, "N_h_GW and I_sv_GW at 900 eV": 1.3}}, {"distance_Å": 1.2, "all_electrons_eV": 22.24, "VASP_eV": {"N and I at 400 eV": 20.25, "N_h_GW and I_sv_GW at 900 eV": 22.38}, "error_in_%": {"N and I at 400 eV": -8.9, "N_h_GW and I_sv_GW at 900 eV": 0.7}}, {"distance_Å": 1.3, "all_electrons_eV": 11.15, "VASP_eV": {"N and I at 400 eV": 10.42, "N_h_GW and I_sv_GW at 900 eV": 11.18}, "error_in_%": {"N and I at 400 eV": -6.6, "N_h_GW and I_sv_GW at 900 eV": 0.3}}, {"distance_Å": 1.4, "all_electrons_eV": 4.323, "VASP_eV": {"N and I at 400 eV": 4.086, "N_h_GW and I_sv_GW at 900 eV": 4.321}, "error_in_%": {"N and I at 400 eV": -5.5, "N_h_GW and I_sv_GW at 900 eV": -0.1}}, {"distance_Å": 1.5, "all_electrons_eV": 0.232, "VASP_eV": {"N and I at 400 eV": 0.155, "N_h_GW and I_sv_GW at 900 eV": 0.219}}, {"distance_Å": 1.6, "all_electrons_eV": -2.126, "VASP_eV": {"N and I at 400 eV": -2.171, "N_h_GW and I_sv_GW at 900 eV": -2.144}}, {"distance_Å": 1.8, "all_electrons_eV": -3.985, "VASP_eV": {"N and I at 400 eV": -4.03, "N_h_GW and I_sv_GW at 900 eV": -4.003}}, {"distance_Å": 2.0, "all_electrons_eV": -4.073, "VASP_eV": {"N and I at 400 eV": -4.104, "N_h_GW and I_sv_GW at 900 eV": -4.084}}]}, "run_times": ["a free atom's levels in PySCF, in r²SCAN and then Hartree–Fock, to choose its frozen core, 2 runs (1 atoms): 2 to 10 s each on 16 vCPUs (AMD EPYC).", "all-electron runs of a free atom in PySCF: a search of its configurations in r²SCAN, and then LDA, PBE0, ωB97M-V, Hartree–Fock, MP2 and CCSD(T), 2 runs (1 atoms): 9 to 36 s each on 16 vCPUs (AMD EPYC, Intel Xeon).", "all-electron runs of the pair at each distance in PySCF: a search of its configurations in r²SCAN, and then LDA, PBE0, ωB97M-V, Hartree–Fock, MP2 and CCSD(T) (2 atoms): 1,508 s on 32 vCPUs (Intel Xeon).", "a search of the pair's configurations, in all-electron Hartree–Fock in PySCF (2 atoms): 392 s on 16 vCPUs (Intel Xeon).", "all-electron r²SCAN single points without spin in PySCF, of the pair and its atoms (2 atoms): 67 s on 16 vCPUs (AMD EPYC)."]}